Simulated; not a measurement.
{"formula": "Sn", "space_group": "I4_1/amd", "property": "dilute substitutional solute", "of": {"solute": "Fe"}, "method": {"name": "r²SCAN supercell, relaxed in a fixed cell and corrected for its strain", "program": "dft", "known_error": "In pure non-magnetic metals, plain r²SCAN missed 22 measured heats of solution by 0.13 eV on average and up to 0.5, 32 changes of volume by 0.6 Å³ and up to 3.8, with transition metals' the worst, and 18 bindings with a vacancy by 0.07 eV and up to 0.2, and all three heats at saturation were 0.3 to 0.7 eV too high."}, "notes": ["One atom of Fe took the place of one of Sn in a supercell of 48 atoms that repeats every 11.8 Å, and the atoms were relaxed in the fixed cell.", "No site between the atoms was calculated. Each relaxation kept its starting symmetry, so a lower form with less would have been missed. Zero-point motion and the entropy of vibrations are left out.", "The values leave out spin–orbit coupling.", "The remaining notes are on the crystal's structure and ground state.", "A real form can lie above another if it is made at high pressure or temperature. DFT can also misrank two forms, as r²SCAN puts rutile above anatase, and hcp Co above bcc.", "r²SCAN puts grey tin, the reference for Sn, about 0.1 eV per atom too far below white tin, the metal (against the real difference in Mehl et al., arXiv:2010.07168). So a metal's formation energy can be about 0.1 eV too high for each Sn atom, as our fit to measured intermetallics also finds, with a wide scatter. That changes its energy above the hull only where elemental Sn is a competing phase."], "caution": "The crystal's structure or ground state is in some doubt; see the notes after the results.", "structure": {"origin_choice": 2, "cell": {"a": 5.881, "c": 3.19}, "sites": [["Sn", "4a", 0, 0.75, 0.125]], "relaxed_in": "r²SCAN", "starting_structure": "a measured one from the Crystallography Open Database"}, "values": {"replaces": "Sn", "heat_of_solution_from_its_element_eV": 1.34, "the_same_with_the_replaced_atom_put_in_its_reference_form_eV": 1.21, "heat_of_solution_at_saturation_eV": null, "change_of_volume_Å3_per_solute_atom": -12.6, "solute_moment_μB": 3.1}, "ground_state": {"method": "r²SCAN", "program": "dft", "energy_above_hull_meV_per_atom": 126, "magnetic_order": "none"}, "notes_on_the_results": {"notes": ["Its heat of solution is 1.21 eV, counted from ferromagnetic bcc Fe (space group Im-3m). None of the compounds of Fe that were calculated would form first, so the heat at saturation is the same. The higher that is, the less dissolves. The heats in these notes put the replaced atom in its element's reference form, which by this method lies 126 meV per atom below the host. That lowers them by as much, or by more where a compound sets one. r²SCAN puts the magnetic metal Fe too low in energy beside many of its compounds, so a heat that is counted from it may be some tenths of an eV too high, above all where the solute loses its moment. The heat at saturation isn't settled for this form of the host, and is only for information.", "Relaxing moves the nearest atoms: 6 Sn by 0.24 to 0.39 Å inwards. By the cell's stress and the host's bulk modulus, each atom of Fe would shrink the crystal by 12.6 Å³, or 46% of a mean atom's volume. For the fixed cell's strain, 0.01 eV has been taken off its energy there. The Fe has a moment of 3.07 μB. A real solute's may fluctuate or be screened, which this calculation can't show, and its size and heat depend on it. The cell has a net moment of 2.97 μB, along the solute's.", "The remaining notes are on the crystal's structure and ground state.", "Another structure of this formula, a measured one (COD 9008568) in space group Fd-3m, lies 126 meV per atom below the crystal."]}, "run_times": {"this_property": ["Choice of a supercell: 3 s on 16 vCPUs (Intel Xeon).", "r²SCAN single point, 3 runs (2 atoms, 3,000 k-points): 8 s each on 4 vCPUs (AMD EPYC), summing to 24 s.", "r²SCAN single point, 2 runs (48 atoms, spin-polarised): 46 s (16 k-points) and 4.2 min (5×5×5 k-mesh) on 16 vCPUs (AMD EPYC).", "r²SCAN relaxation in a fixed cell, 3 runs (48 atoms, 16 k-points): from 32 s (4 steps) to 90 s (spin-polarised, 5 steps) on 16 vCPUs (AMD EPYC), summing to 3.0 min.", "Together these used 2.2 vCPU-hours.", "Its runs, timed or not, include those on the perfect crystal, but not any shared ones behind its elements' energies and its competing phases."]}}